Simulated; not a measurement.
{"formula": "K4SnS4", "space_group": "P4_2/nmc", "property": "relaxed structure and formation energy", "method": {"name": "r²SCAN+rVV10", "program": "dft"}, "notes": ["A learned potential took the relaxation's first steps, and DFT finished it. No distortion of lower symmetry was looked for, except any that an order of spins or orbitals brings, so the crystal may be unstable against one.", "The values with spin–orbit coupling rest on a further run, with no atom moved. All the others leave it out.", "The hull is built from a list of measured and predicted phases of these elements, in the same method. Most of those were relaxed by a learned potential and then loosely by DFT, which in a few left the potential's cell as it was.", "The formation energy is relative to bcc K, grey Sn and orthorhombic S₈.", "The gap in r²SCAN+rVV10 is typically 20 to 30% too narrow, by our tests."], "values": {"formation_energy_eV_per_atom": -1.238, "energy_above_hull_meV_per_atom": 11, "cohesive_energy_eV_per_atom": 3.4, "band_gap_eV": 2.83, "gap_is_direct": true, "least_direct_gap_eV": 2.83, "density_g_per_cm3": 2.45, "volume_Å3_per_atom": 30.37, "magnetic_order": "none", "formation_energy_with_spin_orbit_eV_per_atom": -1.237, "band_gap_with_spin_orbit_eV": 2.83, "least_direct_gap_with_spin_orbit_eV": 2.83, "dimensions_of_bonding": 3, "is_polar": false, "nearest_neighbours_Å": {"Sn–S": 2.4, "K–S": 3.18}, "neighbours": {"K": "6 S (5 at 3.18 to 3.29 and 1 at 3.92 Å) and 1 Sn at 3.47 Å [KS₆ octahedron, uneven bonds, angles 65 to 103°]", "Sn": "4 S at 2.40 Å [SnS₄ tetrahedron]", "S": "1 Sn at 2.40 Å and 6 K (5 at 3.18 to 3.29 and 1 at 3.92 Å)"}, "shortest_distances_of_other_pairs_Å": {"K–K": 3.97}, "lowest_mixture_of_other_formulas": [{"formula": "K6Sn2S7", "space_group": "P2_12_12_1", "share_of_atoms": 0.833, "formation_energy_eV_per_atom": -1.196, "structure_is_from": "the Materials Project"}, {"formula": "K2S", "space_group": "Fm-3m", "share_of_atoms": 0.167, "formation_energy_eV_per_atom": -1.27, "structure_is_from": "the Materials Project"}], "energy_above_that_mixture_meV_per_atom": -30}, "structure": {"origin_choice": 2, "cell": {"a": 8.814, "c": 7.036}, "sites": [["K", "8g", 0.25, 0.0234, 0.605], ["Sn", "2a", 0.75, 0.25, 0.75], ["S", "8g", 0.25, 0.5289, 0.0519]], "relaxed_in": "r²SCAN+rVV10", "before_relaxation": {"source": "a calculated one from the Alexandria database", "space_group": "P4_2/nmc", "origin_choice": 2, "cell": {"a": 8.898, "c": 7.268}, "sites": [["K", "8g", 0.25, 0.0224, 0.6108], ["Sn", "2a", 0.75, 0.25, 0.75], ["S", "8g", 0.25, 0.5306, 0.0526]]}}, "notes_on_the_results": {"notes": ["The crystal lies 11 meV per atom above another structure of this formula, one built by analogy with a form of Rb₄SnS₄, in space group P-43n. That structure has a formation energy of −1.249 eV per atom and 30.4 Å³ per atom, and is listed with 72 atoms in its primitive cell. On its own mesh of k-points, that structure's gap is 3.1 eV in r²SCAN+rVV10.", "No moments survive from a start with parallel spins.", "The band gap is direct, at Γ."], "on_the_method": {"known_error": "On compounds with a large volume per atom in our tests, it missed measured formation enthalpies by 0.06 eV per atom and volumes by 1.7% on average. Its competing phases and elements may have used any of our builds. Put on one zero, their energies agreed within 0.13 meV per atom in nine of ten, but about one magnetic run in fifty ended in another state."}}, "run_times": {"relaxation_and_ground_state": ["The learned potential PET-MAD, first guess at the structure, which DFT may not use (18 atoms): 26 s on 4 vCPUs (AMD EPYC).", "r²SCAN+rVV10 single point, 3 runs (18 atoms): from 16 s (3×3×3 k-mesh) to 25 s (72 k-points) on 4 vCPUs (Intel Xeon), summing to 62 s.", "r²SCAN+rVV10 relaxation (18 atoms, 16 k-points, 5 steps): 32 s on 4 vCPUs (Intel Xeon).", "r²SCAN+rVV10 single point with band energies, 2 runs (18 atoms, 16 k-points): 8 s (bands at 13 k-points) and 11 s (bands at 27 k-points) on 16 vCPUs (Intel Xeon).", "r²SCAN+rVV10+SOC single point with band energies (18 atoms, 3×3×3 k-mesh, bands at 10 k-points): 7 s on 16 vCPUs (AMD EPYC).", "Together these used 15 vCPU-minutes."]}}